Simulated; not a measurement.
{"formula": "MnGeO", "space_group": "P1", "property": "phonon spectrum", "method": {"name": "harmonic phonons by finite displacements in r²SCAN", "program": "Our DFT code for the forces and phonopy 4.13 for the interpolation, with our own scripts for the force constants and sums", "known_error": "In our tests of r²SCAN, 11 of 136 crystals with a measured structure had an imaginary mode, and in 7 crystals whose lowest mode was at 20i to 73i cm⁻¹, VASP's lay within 9 cm⁻¹ of it."}, "notes": ["The force constants are from frozen waves at 12 distinct wavevectors, on a superlattice that is at least 10 Å across. The softest waves were calculated again with more k-points.", "The electrons are smeared by 0.15 eV, which weakens any anomaly that comes from the Fermi surface.", "The zone's boundary is listed only where a wave doubles the cell.", "The k-points can move a metal's low modes far: in our tests a denser mesh raised one by half in one metal, and made a large imaginary one real in another.", "The dispersion's lines are in the reciprocal axes of the conventional cell, and run from Γ up to the wave that doubles the primitive cell. A point with * is interpolated, which is least sure for the lowest branches, and can make a real mode imaginary.", "A negative frequency is an imaginary one.", "Wavevectors q are in the reciprocal axes of the conventional cell.", "The remaining notes are on the crystal's structure and ground state.", "Without a U, r²SCAN can turn an insulating oxide or halide with moments into a metal.", "r²SCAN can give a metal moments that are too large, or that the real one lacks, and can choose the wrong order.", "r²SCAN's large moments on Mn made several metals' volumes over 5% too large in our tests."], "caution": "Some of these results are doubtful; see the notes after them.", "values": {"has_imaginary_modes": true, "most_imaginary_frequency_cm-1": -42, "most_imaginary_at": "q = (1/2, 0, 1/2)", "highest_frequency_cm-1": 509, "optical_frequencies_at_gamma_cm-1": [72, 96, 100, 115, 145, 167, 172, 218, 238, 287, 314, 396, 415, 440, 482], "frequencies_at_zone_boundary_cm-1": {"q = (1/2, 0, 1/2)": [-42, 25, 59, 97, 113, 146, 162, 172, 187, 200, 210, 216, 290, 358, 380, 453, 489, 509], "q = (1/2, 0, 0)": [-27, 54, 73, 87, 116, 139, 159, 177, 190, 198, 212, 219, 288, 361, 374, 456, 487, 508], "q = (1/2, 1/2, 1/2)": [-23, 42, 61, 96, 116, 144, 161, 173, 183, 200, 209, 225, 287, 349, 389, 465, 482, 504], "q = (1/2, 1/2, 0)": [-10, 64, 76, 91, 114, 136, 158, 176, 188, 200, 208, 228, 286, 350, 394, 464, 484, 501], "q = (0, 1/2, 1/2)": [42, 45, 57, 78, 102, 111, 123, 140, 159, 177, 200, 238, 282, 308, 379, 422, 442, 500], "q = (0, 1/2, 0)": [43, 57, 59, 66, 91, 105, 130, 153, 159, 173, 208, 234, 277, 308, 374, 425, 446, 486], "q = (0, 0, 1/2)": [45, 50, 65, 70, 87, 99, 117, 140, 159, 170, 209, 247, 284, 313, 396, 416, 438, 497]}, "dispersion_cm-1": {"(ζ, 0, 0)": {"ζ = 0": [0, 0, 0, 72, 96, 100, 115, 145, 167, 172, 218, 238, 287, 314, 396, 415, 440, 482], "ζ = 1/8*": [18, 43, 67, 76, 99, 115, 118, 146, 169, 174, 220, 235, 272, 324, 376, 423, 450, 481], "ζ = 1/4*": [39, 67, 80, 93, 105, 121, 139, 156, 168, 198, 220, 242, 250, 329, 366, 438, 469, 481], "ζ = 3/8*": [33, 65, 76, 86, 113, 135, 156, 167, 173, 205, 215, 231, 275, 348, 367, 456, 482, 493], "ζ = 1/2": [-27, 54, 73, 87, 116, 139, 159, 177, 190, 198, 212, 219, 288, 361, 374, 456, 487, 508]}, "(0, ζ, 0)": {"ζ = 0": [0, 0, 0, 72, 96, 100, 115, 145, 167, 172, 218, 238, 287, 314, 396, 415, 440, 482], "ζ = 1/8*": [17, 22, 45, 68, 92, 101, 110, 147, 168, 171, 217, 238, 285, 313, 391, 418, 441, 482], "ζ = 1/4*": [36, 41, 59, 79, 86, 101, 106, 148, 165, 174, 214, 237, 282, 311, 383, 421, 444, 484], "ζ = 3/8*": [47, 51, 58, 68, 93, 105, 121, 149, 161, 174, 211, 235, 278, 309, 376, 424, 445, 485], "ζ = 1/2": [43, 57, 59, 66, 91, 105, 130, 153, 159, 173, 208, 234, 277, 308, 374, 425, 446, 486]}, "(0, 0, ζ)": {"ζ = 0": [0, 0, 0, 72, 96, 100, 115, 145, 167, 172, 218, 238, 287, 314, 396, 415, 440, 482], "ζ = 1/8*": [16, 18, 27, 72, 93, 100, 116, 145, 166, 172, 217, 239, 286, 314, 396, 415, 439, 484], "ζ = 1/4*": [30, 33, 51, 70, 88, 100, 117, 144, 164, 171, 213, 242, 286, 314, 396, 416, 439, 489], "ζ = 3/8*": [41, 44, 66, 67, 85, 99, 117, 142, 160, 170, 210, 245, 285, 313, 396, 416, 439, 494], "ζ = 1/2": [45, 50, 65, 70, 87, 99, 117, 140, 159, 170, 209, 247, 284, 313, 396, 416, 438, 497]}}, "density_of_states": {"bin_width_cm-1": 40, "percent_of_modes": [3, 13, 13, 12, 11, 12, 6, 3, 4, 6, 4, 6, 7], "percent_imaginary": 1.0}, "mean_frequency_cm-1": null, "zero_point_energy_meV_per_atom": null, "vibrational_entropy_J_per_K_mol_atoms": null, "isochoric_heat_capacity_J_per_K_mol_atoms": null}, "structure": {"cell": {"a": 2.909, "b": 5.339, "c": 6.377, "alpha": 111.16, "beta": 91.13, "gamma": 104.53}, "sites": [["Mn", "1a", 0, 0, 0], ["Mn", "1a", 0.2824, 0.5795, 0.2205], ["Ge", "1a", 0.2257, 0.4785, 0.6322], ["Ge", "1a", 0.9628, 0.9368, 0.5538], ["O", "1a", 0.3478, 0.6971, 0.9466], ["O", "1a", 0.6434, 0.2934, 0.1195]], "relaxed_in": "r²SCAN", "starting_structure": "a calculated one from the Alexandria database"}, "ground_state": {"method": "r²SCAN", "program": "our DFT code", "energy_above_hull_meV_per_atom": 285, "magnetic_order": "antiferromagnetic"}, "notes_on_the_results": {"notes": ["There are imaginary modes at 4 of the 12 wavevectors that were calculated. The lowest calculated mode is 42i cm⁻¹ at q = (1/2, 0, 1/2). It has 86% of its kinetic energy on Ge and 12% on Mn. Ge moves furthest. So in r²SCAN the crystal would distort at 0 K, but that functional can invent such a mode in a magnetic metal. In our test it gave a stable ferromagnet (hcp Co) a mode of about 250i cm⁻¹ in two codes, where PBEsol has a real one at 266 cm⁻¹.", "The sums over the modes don't count as values, since they need every mode to be real. With every imaginary mode, which is 1.0% of all, taken as a real one of the same size, the sums over the zone give a mean frequency of 220 cm⁻¹, a zero-point energy of 40.9 meV per atom, and at 298 K an entropy of 31.2 and a heat capacity of 22.1 J/(K·mol of atoms). The lowest gap in the spectrum runs from 290 to 308 cm⁻¹.", "The forces are those of its calculated antiferromagnetic order at 0 K.", "The remaining notes are on the crystal's structure and ground state.", "The crystal's relaxation began in space group Cm with 6 atoms in the primitive cell, and didn't keep that symmetry."]}, "run_times": {"this_property": ["Our DFT code, r²SCAN single point, 308 runs (spin-polarised): from 20 s (12 atoms, 640 k-points) to 12 min (24 atoms, 700 k-points) on 16 vCPUs, summing to 16 h.", "phonopy, phonon spectrum and thermal properties from given force constants (6 atoms): 2 s on 4 vCPUs (AMD EPYC).", "phonopy, phonon density of states from given force constants (6 atoms): 2 s on 4 vCPUs (AMD EPYC).", "phonopy, phonon dispersion from given force constants (6 atoms): 2 s on 4 vCPUs (AMD EPYC).", "Together these used 258 vCPU-hours."]}}